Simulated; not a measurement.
{"formula": "Ca3MoO6", "space_group": "R-3", "property": "Bader charges", "method": {"name": "r²SCAN, with Bader's analysis of the density", "program": "our DFT code", "known_error": "In our tests on over 100 crystals, our DFT code's and VASP's mean charges of an element differed by 0.01 e in the median, and by about 0.3 e at most, in perchlorates, where our DFT code's match a calculation with all the electrons."}, "notes": ["A Bader charge is not an oxidation state: in a salt it's usually smaller, and in an alloy it also counts how the atoms share the space.", "Our own script averages the atoms' charges, and gives any maximum of the density on a bond between two like atoms of a non-metal or metalloid to those atoms.", "The remaining notes are on the crystal's structure and ground state.", "The gap in r²SCAN is typically 20 to 30% too narrow, by our tests."], "structure": {"cell": {"a": 9.346, "c": 10.937}, "sites": [["Ca", "18f", 0.0423, 0.27, 0.2047], ["Mo", "3a", 0, 0, 0], ["Mo", "3b", 0, 0, 0.5], ["O", "18f", 0.0264, 0.1775, 0.8961], ["O", "18f", 0.0269, 0.185, 0.4037]], "relaxed_in": "r²SCAN", "starting_structure": "a calculated one from the Alexandria database"}, "values": {"mean_charges_e": {"Ca": 1.59, "Mo": 2.89, "O": -1.28}, "mean_basin_volumes_Å3": {"Ca": 12.0, "Mo": 8.4, "O": 15.6}}, "ground_state": {"method": "r²SCAN", "program": "our DFT code", "energy_above_hull_meV_per_atom": 0, "magnetic_order": "none"}, "run_times": {"this_property": ["Our DFT code, r²SCAN single point with Bader charges (20 atoms, 128 k-points): 20 s on 4 vCPUs (AMD EPYC)."]}}